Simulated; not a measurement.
{"formula": "NiPt", "space_group": "P4/nmm", "property": "magnetocrystalline anisotropy and orbital moments", "method": {"name": "r²SCAN with spin–orbit coupling, in the projected form, by second variation, summed by tetrahedra", "program": "dft", "known_error": "On 20 ferromagnetic metals in our tests, given their measured structures and orders, it had the measured easy direction for 16 and the anisotropy constant within a factor of two for 10, but another order can reverse its sign. r²SCAN has no unique form for spins that can tilt. On 60 random magnets with small cells, in the DFT code but with smearing, older PAW data and coarser k-meshes, the spin–orbit part in its multicollinear form, which we trust less, differed from the projected form's by a median of 21%, and had the other sign for 6. In the projected form, second variation came within 10% of self-consistent runs for 56 of the 58 of those that had both."}, "notes": ["The anisotropy field is 2K/M, the magnetic hardness is √(K/μ₀M²), and the bound on the energy product is for a coercivity as large as that field.", "With so heavy an element, second variation can be a third off a self-consistent result.", "The anisotropy is for 0 K, and includes the dipolar energy. We haven't tested the orbital moments against measurements.", "The remaining notes are on the crystal's structure and ground state.", "r²SCAN can give a metal moments that are too large, or that the real one lacks, and can choose the wrong order."], "caution": "The crystal's structure or ground state is in some doubt; see the notes after the results.", "structure": {"origin_choice": 2, "cell": {"a": 2.715, "c": 7.082}, "sites": [["Ni", "2c", 0.25, 0.25, 0.1043], ["Pt", "2c", 0.25, 0.25, 0.6476]], "relaxed_in": "r²SCAN", "starting_structure": "a calculated one from the Alexandria database"}, "values": {"anisotropy_constant_MJ_per_m3": 3.18, "anisotropy_energy_meV_per_magnetic_atom": 0.52, "easy_axis": "c", "direction_is_clear_of_the_k_point_error": true, "anisotropy_field_T": 17, "magnetic_hardness_parameter": 4.32, "bound_on_the_energy_product_kJ_per_m3": 43, "spin_magnetisation_T": 0.46, "orbital_moments_μB": {"spins along c": {"Ni": 0.041, "Pt": 0.044}, "spins along a": {"Ni": 0.032, "Pt": 0.058}}}, "measured": ["Measured on NiPt (disordered, Fm-3m): saturation moment per atom 0.25 μB (disordered, vibrating sample magnetometer)."], "ground_state": {"method": "r²SCAN", "program": "dft", "energy_above_hull_meV_per_atom": 70, "magnetic_order": "ferromagnetic"}, "notes_on_the_results": {"notes": ["Spin–orbit coupling is added to the collinear state by second variation. In r²SCAN the spin moments within atomic spheres are Ni 0.89, Pt 0.22 μB.", "The easy axis is c. Spins at right angles to it, along a, cost 0.52 meV per magnetic atom more, so K = 3.18 MJ/m³, to within about 0.42 from the k-points and how they are summed.", "In meV per magnetic atom, the energy along a less that along c is made of +0.42 from spin–orbit coupling in second variation with smearing, +0.10 from removing the smearing and +0.00 from the dipolar fields between the atoms (without a sample's shape). Half the change in each element's spin–orbit energy is Ni −0.12, Pt +0.80. That splits what two elements cause together equally between them, and would add up to the first part if second order were exact. Here the shares add up to +0.69, which is far from it, so they are at best a rough guide to which element causes the anisotropy.", "Orbital moments are means over a site's atoms, projected on orthogonalised (Löwdin) atomic orbitals, in second variation, and positive where parallel to the atom's spin.", "The dipolar part is summed over the spin density of the run without spin–orbit coupling. It leaves out each atom's field on itself, taking an atom to be all the points that lie nearest to it.", "In its projected form, r²SCAN sees the spin density only along the direction that is being tested, so a tilt of the spins away from that direction has no exchange field.", "By the DFT code's own check, second variation's spin–orbit part may be off even in sign, through terms of higher order in the coupling or too coarse a k-mesh.", "The finest k-mesh has 27,000 points. The directions' energies are summed on it by tetrahedra, which have no smearing but converge more slowly with the k-mesh. The density, the spin and orbital moments and the elements' shares have a Gaussian smearing of 0.1 eV. The PAW data and the cutoff, of 627 eV, are the defaults of the DFT code.", "The remaining notes are on the crystal's structure and ground state.", "The crystal lies 70 meV per atom above another structure of this formula, one from the Materials Project in space group P4/mmm."]}, "run_times": {"this_property": ["r²SCAN single point (4 atoms, 1,000 k-points, spin-polarised): 15 s on 4 vCPUs (Intel Xeon).", "NumPy and SciPy, dipolar sum over the spin density: 1 s on 4 vCPUs (Intel Xeon).", "r²SCAN single point with force-theorem magnetic anisotropy, continued from the converged state, 2 runs (4 atoms, 1,000 k-points, spin-polarised): 2.2 min (8,000-point k-mesh for the non-self-consistent bands) and 4.6 min (27,000-point k-mesh for the non-self-consistent bands) on 4 vCPUs (Intel Xeon).", "Together these used 28 vCPU-minutes."]}}